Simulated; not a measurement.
{"material": "amorphous SiO₂/largely crystalline HfO₂ with an oxide layer of 75% Yb and 25% In", "family": "dipole layers between amorphous silica and largely crystalline hafnia", "design": {"dopant": "Yb", "codopant": "In", "share": 25}, "added_cations_1e14_per_cm2": {"In": 1.81, "Yb": 5.44}, "method": "Learned potentials made this structure. NEP89 quenched the two films, and PET-MAD relaxed them, and then, with every mass set to 25 u, melted the middle of the stack at 5000 K, held it at 3200 K for 4.5 ps, cooled it to 1400 K in 9 ps and then to 100 K, and relaxed it. r²SCAN in VASP at 420 eV (PAW, Γ point, dipole correction) then relaxed it for up to 12 steps, towards 0.12 eV/Å. Atoms tagged 0 stayed where the potentials put them, and those tagged 2 moved as one body. A threshold shift is the vacuum step of a blank, which is the same stack with a layer of HfO₂, less this stack's. The learned potential is poor for open 4f shells, so it melted Lu in place of Yb, and only the DFT relaxation tells the two apart. There Yb is trivalent, with its 4f electrons held in the core, so their levels are left out of the gap. Our DFT code has no PAW file of Eu, Gd or Yb with 4f in the core, so VASP calculated these cells. The undoped ones are our DFT code's.", "check_against_measurements": "This method missed its check: for six elements, differences between mean shifts were 0.32 V off, where 0.25 was allowed and predicting no change gives 0.44. That supports a large change's direction, and not its size. The other quantities are unchecked. No measured shift was compared for In. No measured shift was compared for Yb.", "limits": "There is no silicon channel, gate metal or fixed charge, and the layer was put at the interface by hand. The potentials have no explicit long-range electrostatics. PET-MAD's energies favour large dipoles more than r²SCAN's do, so it probably exaggerates differences between layers. The slab's free faces can set its gap. The melt's height is fixed by an assumed volume for each oxide, which the added thickness mostly repeats.", "note": "This is one small glass. Its step scatters from glass to glass by 0.6 to 1.2 V, depending on the layer, so only the mean of many is a prediction. A state's shares are of its weight inside VASP's PAW spheres, and another division would give other shares.", "zero_of_the_shifts": "The blank only adds HfO₂ to HfO₂, which should shift nothing, yet its vacuum step lies 0.26 ± 0.05 V from that of the stack with no layer, for an unknown cause. So the zero of these shifts is unsure by about that much, and those from the blank were mostly more negative than the measured ones. This layer's mean shift is negative from the blank and positive from the stack with no layer, so the calculation doesn't show which way it moves a threshold.", "threshold_shift_of_all_cells_V": {"mean": -0.165, "standard_error": 0.072, "cells": 125, "mean_from_the_stack_with_no_layer": 0.103}, "r2SCAN": {"vacuum_step_hafnia_less_silica_eV": -2.346, "slab_gap_eV": 3.298, "highest_filled_state_shares": {"O": 0.91, "Si": 0.0, "Hf": 0.03, "Yb": 0.05, "In": 0.0}, "lowest_empty_state_shares": {"O": 0.35, "Si": 0.02, "Hf": 0.15, "Yb": 0.09, "In": 0.38}, "threshold_shift_V": 1.175, "largest_force_left_eV_per_angstrom": 0.114, "dopants": {"In": {"effective_coordination_number": 4.55, "oxygen_bond_angstrom": 2.125, "share_of_its_oxygens_on_Si": 0.5, "share_of_its_oxygens_on_Hf": 0.5}, "Yb": {"effective_coordination_number": 5.22, "oxygen_bond_angstrom": 2.192, "share_of_its_oxygens_on_Si": 0.21, "share_of_its_oxygens_on_Hf": 0.79}}, "Si_O_Si_bridges": 43, "oxygens_on_one_Si": 10, "O_O_bonds": 0}, "structure_from_the_learned_potentials": {"cell_angstrom": [10.5, 10.5, 29.0], "elements": "O O O O O Si Si O O O O O O O Si O O Si O O O Si Si Si Si O O Si O O O Si O Si O O O O O O O Si O O O Si O Si O O Si Si O O Si O Si O O Si Si O O O Si O Si O O Si O Si Hf Hf Hf Hf Hf O O O O Hf O O Hf O Hf Hf Hf O O O O Hf O Hf O O O O O O O O O O O O O O O Hf Hf O Hf O Hf O O O Hf O Hf O O O O Hf O Hf O Hf Hf Hf O O O O O O O O O Hf Yb O Yb O O O Yb O Yb O O In Yb Yb In O O O O O", "tags": "11101111001111100001111010001011000001101101100001000001001011000110000121212121212221212211122211122221221121121221221211112211111121221221221111111111111111111111", "positions_angstrom": [[3.259, 8.258, 13.224], [2.38, 8.141, 10.655], [2.208, 4.593, 10.018], [6.349, 4.383, 5.726], [6.994, 8.882, 9.363], [3.208, 7.385, 11.816], [1.797, 4.632, 11.609], [4.745, 7.247, 11.345], [3.03, 7.819, 6.078], [0.044, 4.913, 8.456], [10.293, 0.336, 9.868], [0.171, 4.527, 11.672], [8.074, 9.621, 11.863], [8.076, 4.049, 11.871], [10.047, 9.094, 16.029], [4.617, 9.996, 6.247], [5.6, 1.878, 5.732], [1.66, 4.864, 8.513], [2.139, 3.711, 7.48], [2.347, 6.077, 12.147], [7.398, 7.23, 11.391], [6.591, 3.54, 11.436], [2.492, 9.078, 9.348], [7.954, 4.515, 5.99], [6.063, 6.435, 10.821], [3.749, 8.804, 8.427], [10.024, 2.492, 7.412], [2.183, 3.877, 5.86], [6.534, 2.906, 9.921], [4.959, 3.397, 7.806], [0.53, 10.238, 12.334], [9.483, 3.465, 11.395], [3.728, 3.622, 5.43], [8.817, 10.15, 6.126], [9.662, 0.844, 5.395], [1.021, 2.878, 5.264], [1.15, 9.013, 8.425], [6.055, 2.49, 12.484], [6.262, 6.433, 9.208], [2.187, 6.271, 7.918], [2.439, 3.666, 12.74], [3.007, 1.3, 10.823], [5.723, 0.973, 8.205], [9.451, 8.421, 9.86], [2.758, 0.045, 9.875], [6.803, 7.678, 8.277], [1.872, 5.429, 5.451], [10.202, 9.527, 8.909], [5.679, 7.827, 7.108], [3.456, 0.78, 12.314], [5.149, 3.364, 6.178], [10.038, 2.383, 5.784], [9.385, 9.998, 7.628], [8.171, 4.303, 7.606], [5.798, 0.552, 6.623], [4.08, 2.21, 10.045], [9.48, 3.697, 8.354], [8.848, 3.365, 5.244], [9.709, 1.983, 12.014], [4.233, 8.568, 6.913], [8.017, 8.613, 10.642], [9.293, 3.144, 9.818], [7.244, 10.468, 6.243], [8.555, 5.945, 5.474], [9.135, 7.288, 6.193], [5.785, 4.96, 11.384], [5.33, 2.354, 9.0], [8.223, 7.359, 7.552], [0.26, 7.228, 6.371], [1.817, 6.752, 6.406], [8.934, 8.699, 5.392], [0.222, 0.939, 11.301], [0.897, 1.378, 23.32], [4.863, 4.903, 19.677], [3.491, 3.128, 22.235], [10.02, 8.424, 19.555], [8.74, 6.628, 22.212], [3.668, 3.098, 20.114], [2.375, 4.876, 21.939], [9.834, 9.265, 17.657], [7.62, 4.879, 21.927], [4.926, 1.346, 19.61], [4.862, 3.132, 23.708], [7.304, 10.122, 23.745], [6.156, 1.376, 23.331], [8.883, 10.095, 20.075], [3.492, 6.63, 22.232], [2.103, 3.85, 14.722], [8.738, 10.128, 22.211], [2.048, 3.125, 23.756], [9.112, 4.787, 17.796], [6.746, 7.371, 14.998], [4.528, 7.097, 16.361], [6.157, 4.878, 23.328], [10.106, 3.127, 23.687], [0.901, 4.875, 23.322], [2.149, 5.602, 15.708], [5.995, 9.946, 14.12], [7.165, 8.294, 17.836], [4.901, 1.384, 21.749], [4.902, 8.378, 21.748], [7.305, 6.628, 23.742], [2.047, 6.628, 23.748], [3.624, 10.372, 20.171], [7.621, 8.377, 21.924], [10.148, 1.381, 21.73], [9.051, 1.579, 18.143], [8.721, 3.406, 20.03], [10.149, 8.382, 21.732], [4.415, 2.978, 14.976], [10.077, 7.548, 15.592], [6.158, 8.375, 23.326], [7.873, 3.239, 18.159], [7.305, 3.129, 23.745], [0.9, 8.379, 23.319], [3.498, 6.372, 20.051], [3.49, 10.131, 22.231], [4.861, 10.131, 23.703], [6.199, 6.278, 19.1], [2.046, 10.128, 23.752], [2.303, 0.391, 16.655], [1.153, 7.346, 19.057], [5.168, 3.102, 16.736], [6.296, 10.426, 19.228], [10.107, 6.629, 23.686], [4.861, 6.629, 23.708], [0.723, 3.063, 19.836], [6.124, 8.358, 19.591], [2.474, 9.081, 17.516], [2.608, 8.746, 19.453], [3.977, 4.549, 17.82], [10.203, 4.839, 19.565], [8.738, 3.128, 22.212], [10.414, 1.161, 19.62], [2.373, 1.38, 21.937], [10.149, 4.876, 21.734], [4.476, 8.296, 18.773], [2.376, 8.381, 21.938], [4.899, 4.882, 21.749], [1.347, 1.137, 18.236], [10.105, 10.134, 23.685], [7.62, 1.377, 21.933], [4.038, 1.594, 17.765], [6.406, 6.641, 16.823], [7.802, 10.45, 17.508], [9.117, 6.645, 20.078], [7.747, 8.91, 13.804], [0.195, 4.084, 14.793], [2.074, 2.403, 16.106], [0.949, 9.852, 19.978], [2.801, 6.418, 17.542], [1.519, 1.915, 10.981], [2.244, 3.093, 18.355], [6.059, 3.14, 19.152], [1.164, 4.963, 18.069], [2.077, 9.998, 13.521], [4.983, 1.317, 13.695], [10.471, 5.53, 16.182], [4.7, 8.49, 14.819], [3.506, 10.37, 15.02], [6.774, 1.878, 16.884], [6.598, 4.599, 16.817], [0.838, 9.979, 15.47], [8.673, 9.827, 15.492]]}, "structure_after_r2SCAN": {"cell_angstrom": [10.5, 10.5, 29.0], "elements": "O O O O O Si Si O O O O O O O Si O O Si O O O Si Si Si Si O O Si O O O Si O Si O O O O O O O Si O O O Si O Si O O Si Si O O Si O Si O O Si Si O O O Si O Si O O Si O Si Hf Hf Hf Hf Hf O O O O Hf O O Hf O Hf Hf Hf O O O O Hf O Hf O O O O O O O O O O O O O O O Hf Hf O Hf O Hf O O O Hf O Hf O O O O Hf O Hf O Hf Hf Hf O O O O O O O O O Hf Yb O Yb O O O Yb O Yb O O In Yb Yb In O O O O O", "tags": "11101111001111100001111010001011000001101101100001000001001011000110000121212121212221212211122211122221221121121221221211112211111121221221221111111111111111111111", "positions_angstrom": [[3.248, 8.306, 13.231], [2.394, 8.236, 10.674], [2.255, 4.614, 9.994], [6.349, 4.383, 5.726], [6.993, 8.909, 9.331], [3.202, 7.442, 11.816], [1.822, 4.676, 11.563], [4.742, 7.289, 11.364], [3.03, 7.819, 6.078], [0.044, 4.913, 8.456], [10.282, 0.342, 9.858], [0.202, 4.557, 11.613], [8.099, 9.717, 11.768], [8.114, 4.113, 11.842], [10.071, 9.326, 15.899], [4.617, 9.996, 6.247], [5.6, 1.878, 5.732], [1.66, 4.864, 8.513], [2.139, 3.711, 7.48], [2.333, 6.131, 12.123], [7.388, 7.306, 11.397], [6.63, 3.598, 11.402], [2.494, 9.125, 9.331], [7.954, 4.515, 5.99], [6.062, 6.485, 10.841], [3.749, 8.804, 8.427], [10.024, 2.492, 7.412], [2.183, 3.877, 5.86], [6.555, 2.957, 9.895], [4.959, 3.397, 7.806], [0.522, 10.246, 12.307], [9.51, 3.491, 11.379], [3.728, 3.622, 5.43], [8.817, 10.15, 6.126], [9.662, 0.844, 5.395], [1.021, 2.878, 5.264], [1.15, 9.013, 8.425], [6.112, 2.537, 12.448], [6.259, 6.456, 9.23], [2.187, 6.271, 7.918], [2.509, 3.7, 12.654], [3.004, 1.339, 10.77], [5.723, 0.973, 8.205], [9.457, 8.406, 9.847], [2.748, 0.119, 9.782], [6.803, 7.678, 8.277], [1.872, 5.429, 5.451], [10.202, 9.527, 8.909], [5.679, 7.827, 7.108], [3.485, 0.808, 12.249], [5.149, 3.364, 6.178], [10.038, 2.383, 5.784], [9.385, 9.998, 7.628], [8.171, 4.303, 7.606], [5.798, 0.552, 6.623], [4.102, 2.25, 10.038], [9.48, 3.697, 8.354], [8.848, 3.365, 5.244], [9.723, 2.016, 12.02], [4.233, 8.568, 6.913], [8.02, 8.654, 10.599], [9.307, 3.133, 9.815], [7.244, 10.468, 6.243], [8.555, 5.945, 5.474], [9.135, 7.288, 6.193], [5.812, 5.008, 11.407], [5.349, 2.367, 8.994], [8.223, 7.359, 7.552], [0.26, 7.228, 6.371], [1.817, 6.752, 6.406], [8.934, 8.699, 5.392], [0.209, 0.955, 11.285], [0.839, 1.621, 23.108], [4.808, 5.115, 19.48], [3.433, 3.371, 22.023], [10.008, 8.639, 19.379], [8.682, 6.871, 22.0], [3.612, 3.331, 19.927], [2.317, 5.12, 21.728], [9.847, 9.501, 17.518], [7.562, 5.122, 21.716], [4.888, 1.549, 19.431], [4.804, 3.375, 23.497], [7.246, 10.366, 23.533], [6.098, 1.62, 23.12], [8.859, 10.326, 19.874], [3.434, 6.873, 22.021], [2.173, 3.996, 14.597], [8.68, 10.371, 21.999], [1.991, 3.369, 23.544], [9.072, 5.012, 17.581], [6.855, 7.498, 14.927], [4.599, 7.237, 16.271], [6.099, 5.121, 23.117], [10.048, 3.371, 23.475], [0.843, 5.119, 23.11], [2.166, 5.776, 15.539], [6.042, 10.054, 14.024], [7.185, 8.515, 17.71], [4.844, 1.627, 21.538], [4.844, 8.621, 21.536], [7.247, 6.871, 23.531], [1.989, 6.872, 23.537], [3.571, 10.597, 19.98], [7.563, 8.62, 21.712], [10.091, 1.624, 21.518], [9.04, 1.819, 18.003], [8.624, 3.712, 19.839], [10.091, 8.625, 21.52], [4.404, 3.137, 14.861], [10.112, 7.78, 15.447], [6.1, 8.619, 23.115], [7.84, 3.457, 17.992], [7.247, 3.372, 23.533], [0.843, 8.622, 23.108], [3.465, 6.626, 19.856], [3.432, 10.374, 22.02], [4.803, 10.374, 23.492], [6.143, 6.496, 18.937], [1.988, 10.372, 23.541], [2.336, 0.574, 16.546], [1.107, 7.531, 18.934], [5.149, 3.294, 16.614], [6.263, 10.651, 19.083], [10.05, 6.872, 23.474], [4.803, 6.873, 23.496], [0.623, 3.298, 19.612], [6.117, 8.591, 19.429], [2.431, 9.226, 17.369], [2.601, 8.913, 19.307], [3.923, 4.749, 17.65], [10.147, 5.093, 19.351], [8.68, 3.372, 22.0], [10.412, 1.354, 19.434], [2.315, 1.624, 21.725], [10.091, 5.12, 21.522], [4.475, 8.566, 18.612], [2.318, 8.625, 21.727], [4.841, 5.126, 21.537], [1.374, 1.322, 18.113], [10.047, 10.377, 23.474], [7.562, 1.621, 21.722], [4.01, 1.786, 17.608], [6.476, 6.813, 16.73], [7.808, 10.675, 17.382], [9.054, 6.88, 19.889], [7.82, 9.04, 13.719], [0.266, 4.234, 14.606], [2.066, 2.566, 15.98], [0.935, 10.04, 19.816], [2.771, 6.644, 17.346], [1.509, 1.932, 10.962], [2.182, 3.314, 18.169], [5.991, 3.356, 18.957], [1.11, 5.2, 17.868], [2.107, 10.083, 13.459], [4.993, 1.407, 13.638], [10.475, 5.702, 15.956], [4.752, 8.621, 14.737], [3.559, 10.507, 14.967], [6.739, 2.059, 16.749], [6.572, 4.773, 16.69], [0.864, 10.206, 15.36], [8.691, 10.051, 15.379]]}, "run_times": ["melt and quench of 2 cells with the learned potential PET-MAD, 64 runs (164 atoms): 4,088 to 6,541 s each on 4 vCPUs (AMD EPYC).", "r²SCAN relaxation in VASP, 127 runs (164 atoms): 902 to 9,894 s each on 16 vCPUs (AMD EPYC, Intel Xeon).", "HSE06 single point in VASP, 4 runs (164 atoms): 1,234 to 2,274 s each on 16 vCPUs (AMD EPYC).", "r²SCAN relaxation in VASP, with no result as it passed its time limit: 24,004 s on 16 vCPUs (AMD EPYC)."]}